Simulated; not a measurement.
{"formula": "Tb2Ti2O5S2", "space_group": "I4/mmm", "property": "point defect", "of": {"defect": "Nb on Ti's site"}, "method": {"name": "DD-RSH-CAM supercell at one k-point, with the atoms held where r²SCAN left them after a search in PBEsol, and corrected for its size", "program": "VASP 6.6.1, with our DFT code for the band gap and the permittivities, and pydefect 0.10.1 for the correction", "known_error": "Seventeen donors' levels were 0.19 eV from measured ones on average, but the six deeper than 0.1 eV were 0.4 off and the worst 1.7."}, "notes": ["Charges from +1 to −1 were calculated, in a supercell of 99 atoms whose images lie 11.3 Å apart. There, at one mean-value k-point, away from Γ, VASP relaxed ten defect structures with PBEsol, and then, with r²SCAN, the best at each charge that the defect held. A relaxation stops, often at its first step in the second functional, once it is predicted to gain under 4 meV more in the first or 8 meV in the second, and that gain is counted. One that runs out of steps may have up to 50 meV left. The size correction (after Kumagai and Oba) uses a static permittivity of 24 to 42 by axis.", "Only the nearest neighbours are listed, so longer bonds may be left out.", "The remaining notes are on the crystal's structure and ground state.", "Tb is calculated as trivalent, with its 4f electrons held in the core, so their moment and levels are left out. Its PAW file is pslibrary's, regenerated with an added f projector that was set by agreement with VASP.", "Tb's filled 4f level can really lie above the anions' bands, and narrow the gap greatly."], "caution": "Some of these results are doubtful; see the notes after them.", "values": {"host_band_gap_eV": 2.62, "stable_charges": [1, 0], "transition_levels": [{"charges": "+1/0", "above_valence_band_eV": null, "below_conduction_band_eV": null}]}, "structure": {"cell": {"a": 3.778, "c": 22.951}, "sites": [["Tb", "4e", 0, 0, 0.3339], ["Ti", "4e", 0, 0, 0.0783], ["O", "2a", 0, 0, 0], ["O", "8g", 0, 0.5, 0.099], ["S", "4e", 0, 0, 0.2046]], "relaxed_in": "r²SCAN", "starting_structure": "a measured one from the Crystallography Open Database"}, "ground_state": {"method": "r²SCAN", "program": "our DFT code", "energy_above_hull_meV_per_atom": 0, "magnetic_order_without_4f_moments": "none"}, "notes_on_the_results": {"notes": ["VASP then ran DD-RSH-CAM on two of the defect's structures and on the perfect cell, with the atoms held. Those are the states that were stable in r²SCAN or might become so, with any other spin that lay lowest in PBEsol but that neither of the two could hold, and the hybrid hasn't tested any other charge. The valence-band top is the perfect cell's highest level, moved by r²SCAN's step from its k-point to the true top, and the gap of 2.6 eV is DD-RSH-CAM's by our DFT code. The 4f electrons of Tb are held in the core, so any band edge, level or trapping that they would bring is left out. DD-RSH-CAM's share of exact exchange falls from 100% at short range to 16% at long range, which is the inverse of the crystal's electronic permittivity, and is half way between at 0.4 Å. Where a band edge is made of d levels whose shell isn't full, DD-RSH-CAM's gap can be far too wide: by 1 to 3 eV in the monoxides from MnO to NiO (Liu et al., 2020, J. Phys.: Condens. Matter 32, 015502). In our tests it is 0.7 eV too wide in TiO₂, whose shell is empty, and in LiCoO₂, whose cobalt has no moment, it is 6.5 eV where HSE06 gives 4.2.", "A carrier that is widely spread in r²SCAN isn't shown to be localised in the hybrid. In so small a cell its exchange with itself and the size correction then make its level too deep, so that isn't settled.", "As the Fermi level rises through the gap, the defect's charge goes from +1 to 0. (+1/0) isn't settled, and came out 2.09 eV above the valence-band top and 0.53 eV below the conduction-band bottom. No negative state was found to be stable in the gap.", "Counting from the valence-band top, the study from r²SCAN's energies, in HSE06's gap of 1.9 eV, has (+1/0) shallow, under 0.01 eV from the conduction-band bottom by a hydrogen-like model.", "At a charge of +1, it has 5 O at 1.85 to 1.98 Å, where Ti had 5 O at 1.80 to 1.95 Å. At a charge of 0, with one unpaired electron, it has 5 O at 1.85 to 1.98 Å, where Ti had 5 O at 1.80 to 1.95 Å.", "Where Nb has a partly filled d or f shell, its levels are less sure, since its structures and spins come from semilocal functionals, and a hybrid too can misplace such a shell. At a charge of −1 the extra electrons spread widely from each of the search's usual starting structures that settled in PBEsol, whose conduction band lies too low. So four distorted starting structures were relaxed again at a k-point where that band lies 0.49 eV higher. None gave a settled structure with those electrons localised in the gap. A DX centre isn't ruled out.", "The remaining notes are on the crystal's structure and ground state.", "At its size, the gap in r²SCAN is typically 20 to 40% too narrow, by our tests, and can be under half the real one."]}, "run_times": {"this_property": ["Our DFT code, r²SCAN DFPT permittivity and Born charges with their ground state (11 atoms, 128 k-points, 512-point k-mesh for the field's response in a reduced basis, 1,536-point k-mesh for the sum of the electric susceptibility): 3.9 min on 16 vCPUs (AMD EPYC).", "Our DFT code, RPA@r²SCAN dielectric matrix at one q-point with its ground state (11 atoms, 9 k-points, 683 empty bands, 150 eV screening cutoff): 13 s on 16 vCPUs (AMD EPYC).", "Our DFT code, DD-RSH-CAM single point (11 atoms, 147 k-points): 59 s on 16 vCPUs (AMD EPYC).", "Our DFT code, DD-RSH-CAM's screened stand-in single point with band energies (11 atoms, 147 k-points, bands at 1 k-point): 1.9 min on 16 vCPUs (AMD EPYC).", "Our DFT code, r²SCAN single point (11 atoms, 72 k-points): 11 s on 4 vCPUs (AMD EPYC).", "Our DFT code, HSE06 single point with band energies (11 atoms, 147 k-points, bands at 1 k-point): 84 s on 16 vCPUs (AMD EPYC).", "Our DFT code, r²SCAN single point with band energies (11 atoms, 144 k-points, bands at 4 k-points): 11 s on 4 vCPUs (AMD EPYC).", "Our DFT code, r²SCAN DFPT Γ-point phonons, permittivity and Born charges with their ground state (11 atoms, 128 k-points, 512-point k-mesh for the field's response in a reduced basis, 1,536-point k-mesh for the sum of the electric susceptibility): 8.1 min on 16 vCPUs (AMD EPYC).", "pydefect, finite-size charge corrections, 13 runs: 2 to 4 s each on 4 vCPUs (AMD EPYC), summing to 36 s.", "Its runs, timed or not, include those on the perfect crystal, and the semilocal search for the defect's structures."]}}